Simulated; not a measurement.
{"formula": "Rb3TiBr7", "space_group": "Cm", "property": "band gap", "method": {"name": "HSE06, without phonons or spin–orbit coupling, but for the values that name the coupling", "program": "dft", "known_error": "We have no test on such crystals, and in our tests on other compounds of early transition metals HSE06 was usually wider than the measured gap, mostly an edge of absorption, by 0.4 to 1.0 eV."}, "notes": ["Coordinates of k are in the reciprocal axes of the conventional cell."], "values": {"band_gap_eV": 2.6, "gap_type": "indirect, but nearly direct", "valence_top_at": "zone-boundary point k = (0, 0, 0.5)", "conduction_bottom_at": "Γ", "least_direct_gap_eV": 2.62, "least_direct_gap_at": "Γ", "band_gap_with_spin_orbit_eV": 2.51}, "structure": {"cell": {"a": 9.337, "b": 10.018, "c": 8.841, "beta": 108.59}, "sites": [["Rb", "2a", 0, 0, 0], ["Rb", "4b", 0.0766, 0.2669, 0.5374], ["Ti", "2a", 0.4897, 0, 0.0536], ["Br", "2a", 0.363, 0, 0.2777], ["Br", "2a", 0.6065, 0, 0.8344], ["Br", "2a", 0.8809, 0, 0.5998], ["Br", "4b", 0.1667, 0.3232, 0.1989], ["Br", "4b", 0.3068, 0.1749, 0.9048]], "relaxed_in": "r²SCAN+rVV10", "starting_structure": "a calculated one from the Alexandria database"}, "ground_state": {"method": "r²SCAN+rVV10", "program": "dft", "energy_above_hull_meV_per_atom": 84, "band_gap_eV": 1.75, "magnetic_order": "none"}, "notes_on_the_results": {"notes": ["The gap with spin–orbit coupling is HSE06's, less the 0.09 eV that the coupling takes from the gap in r²SCAN on this structure."]}, "run_times": {"this_property": ["HSE06 single point with band energies (11 atoms, 30 k-points, bands at 5 k-points): 39 s on 16 vCPUs (Intel Xeon).", "r²SCAN single point, 2 runs (11 atoms): 10 s (30 k-points) and 23 s (96 k-points) on 4 vCPUs (Intel Xeon).", "r²SCAN single point with band energies (11 atoms, 30 k-points, bands at 44 k-points): 13 s on 16 vCPUs (Intel Xeon).", "r²SCAN single point with band energies (11 atoms, 30 k-points, bands at 21 k-points): 25 s on 4 vCPUs (Intel Xeon).", "r²SCAN+SOC single point with band energies (11 atoms, 30 k-points, with a search for the band edges over many further k-points): 58 s on 16 vCPUs (Intel Xeon).", "Together these used 33 vCPU-minutes.", "Of these, the runs added for a study of the band edges with spin–orbit coupling (methods run: r²SCAN, r²SCAN+SOC) used 23 vCPU-minutes.", "A calculation may also rest on runs that weren't added for it."]}}